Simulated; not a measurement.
{"formula": "CdI2", "space_group": "P-3m1", "property": "band gap", "method": {"name": "HSE06, without phonons or spin–orbit coupling, but for the values that name the coupling", "program": "dft", "known_error": "In our tests on 31 oxides and halides of Zn, Cd, Ga, In, Ge, Sn or Sb, HSE06's gap was nearly always narrower than the measured one, by 0.55 eV on average."}, "notes": ["HSE06's band edges were sought on its k-mesh, at points where the ground state's bands lie at or near their edges, and where its own levels pointed to a narrower gap. So a place that symmetry doesn't fix is usually taken from those bands, and is only rough.", "The change that spin–orbit coupling makes to the gap is from HSE06 made self-consistent with it.", "Coordinates of k are in the reciprocal axes of the conventional cell."], "structure": {"cell": {"a": 4.247, "c": 20.691}, "sites": [["Cd", "1a", 0, 0, 0], ["Cd", "2d", "1/3", "2/3", 0.3331], ["I", "2c", 0, 0, 0.25], ["I", "2d", "1/3", "2/3", 0.5838], ["I", "2d", "1/3", "2/3", 0.9169]], "relaxed_in": "r²SCAN+rVV10", "starting_structure": "a calculated one from the Materials Project"}, "values": {"band_gap_eV": 3.14, "gap_type": "indirect", "valence_top_at": "near k = (0.13, 0, 0.17)", "conduction_bottom_at": "M", "least_direct_gap_eV": 3.31, "least_direct_gap_at": "M", "band_gap_with_spin_orbit_eV": 2.81, "least_direct_gap_with_spin_orbit_eV": 3.02}, "measured": ["Measured on CdI2 (phase not stated): band gap 3.5 eV.", "Measured on CdI2 (hexagonal): band gap 3.47 eV.", "Measured on CdI2 (P63mc): smallest direct gap 3.8 eV (at an unstated temperature, by optical reflectivity, on a single crystal)."], "ground_state": {"method": "r²SCAN+rVV10", "program": "dft", "energy_above_hull_meV_per_atom": 0, "band_gap_eV": 2.6, "band_gap_with_spin_orbit_eV": 2.3, "magnetic_order": "none"}, "run_times": {"this_property": ["HSE06 single point with band energies, 2 runs (9 atoms): 19 s (16 k-points, bands at 2 k-points) and 34 s (36 k-points, bands at 3 k-points) on 16 vCPUs (AMD EPYC).", "HSE06+SOC single point with band energies (9 atoms, 16 k-points, bands at 2 k-points): 82 s on 32 vCPUs (AMD EPYC).", "Together these used 58 vCPU-minutes."]}}